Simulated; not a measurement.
{"formula": "CuAlP2S6", "space_group": "R3", "property": "phonon spectrum", "method": {"name": "harmonic phonons by finite displacements in r²SCAN+rVV10", "program": "The DFT code for the forces and phonopy 4.13 for the interpolation, with our own scripts for the force constants and sums", "known_error": "In our tests of r²SCAN on insulators without moments, the highest optical frequency at Γ, without any longitudinal shift, was typically 1.3% from the measured one (91 crystals) and the entropy at 298 K 1.2% (62), with nine in ten within about 6 and 4%, but one soft polar mode was 30% too low."}, "notes": ["The force constants are from frozen waves at 4 distinct wavevectors, on a superlattice that is at least 11 Å across.", "The LO–TO splitting is from Born charges and ε∞ found by perturbation theory with r²SCAN.", "The optical frequencies at Γ are without the shift of the longitudinal modes.", "The sums over the modes are given whether or not the crystal survives to each temperature, and leave out anharmonicity and thermal expansion.", "An instability between the calculated wavevectors could be missed, as could a weak one to a uniform strain.", "The Debye temperature is that of a Debye spectrum with the same mean frequency, and can lie far from the usual one, which rests on the sound waves.", "The dispersion's lines are in the reciprocal axes of the conventional cell, and run from Γ up to the wave that doubles the primitive cell. A point with * is interpolated, which is least sure for the lowest branches, and can make a real mode imaginary. At ζ = 0 the longitudinal modes have their shift for that direction.", "Wavevectors q are in the reciprocal axes of the conventional cell.", "The remaining notes are on the crystal's structure and ground state.", "r²SCAN+rVV10 puts Cu's and Ag's filled d levels too high, so such a compound's gap is typically 0.6 to 1.1 eV too narrow, and can close."], "caution": "Some of these results are doubtful; see the notes after them.", "structure": {"cell": {"a": 5.952, "c": 19.341}, "sites": [["Cu", "3a", 0, 0, 0], ["Al", "3a", 0, 0, 0.4106], ["P", "3a", 0, 0, 0.6802], ["P", "3a", 0, 0, 0.793], ["S", "9b", 0.0055, 0.3501, 0.1514], ["S", "9b", 0.0191, 0.6426, 0.9856]], "relaxed_in": "r²SCAN+rVV10", "starting_structure": "a calculated one, made by putting other elements into a structure from the Materials Project or the Crystallography Open Database and relaxing it with the learned potential PET-OMat"}, "values": {"has_imaginary_modes": false, "highest_frequency_cm-1": 602, "optical_frequencies_at_gamma_cm-1": [64, 87, 87, 147, 148, 148, 195, 195, 198, 217, 217, 246, 246, 258, 294, 311, 311, 337, 337, 365, 393, 455, 541, 541, 566, 575, 575], "highest_longitudinal_frequency_at_gamma_cm-1": 591, "frequencies_at_zone_boundary_cm-1": {"q = (0, 0, 3/2)": [28, 28, 54, 75, 81, 81, 145, 145, 145, 195, 198, 198, 217, 217, 247, 247, 251, 293, 310, 310, 337, 337, 370, 399, 467, 541, 541, 566, 575, 575], "q = (1/2, 0, 1/2)": [55, 70, 94, 106, 111, 114, 141, 148, 165, 174, 197, 208, 211, 230, 237, 245, 255, 293, 316, 322, 327, 338, 350, 380, 445, 554, 555, 566, 588, 602], "q = (0, 1/2, 1)": [56, 75, 93, 107, 112, 116, 141, 149, 160, 175, 193, 208, 214, 230, 235, 246, 255, 293, 317, 323, 327, 335, 349, 381, 446, 551, 557, 566, 588, 600]}, "dispersion_cm-1": {"(ζ, 0, 0)": {"ζ = 0": [0, 0, 0, 64, 87, 87, 147, 148, 154, 195, 196, 197, 217, 219, 246, 251, 258, 294, 311, 327, 337, 350, 365, 393, 455, 541, 548, 566, 575, 591], "ζ = 3/4*": [49, 69, 70, 94, 102, 109, 136, 143, 153, 179, 193, 211, 216, 220, 242, 243, 255, 296, 313, 323, 332, 334, 364, 387, 451, 547, 551, 566, 581, 592], "ζ = 3/2": [56, 75, 93, 107, 112, 116, 141, 149, 160, 175, 193, 208, 214, 230, 235, 246, 255, 293, 317, 323, 327, 335, 349, 381, 446, 551, 557, 566, 588, 600]}, "(ζ, ζ, 0)": {"ζ = 0": [0, 0, 0, 64, 87, 87, 147, 148, 154, 195, 196, 197, 217, 219, 246, 251, 258, 294, 311, 327, 337, 350, 365, 393, 455, 541, 548, 566, 575, 591], "ζ = 1/3*": [58, 83, 92, 111, 112, 124, 135, 139, 152, 185, 188, 205, 214, 231, 242, 246, 256, 298, 319, 323, 329, 333, 343, 378, 446, 551, 558, 566, 593, 599], "ζ = 1/2": [56, 75, 93, 107, 112, 116, 141, 149, 160, 175, 193, 208, 214, 230, 235, 246, 255, 293, 317, 323, 327, 335, 349, 381, 446, 551, 557, 566, 588, 600]}, "(0, 0, ζ)": {"ζ = 0": [0, 0, 0, 65, 87, 87, 148, 148, 149, 195, 195, 198, 217, 217, 246, 246, 258, 294, 311, 311, 337, 337, 369, 399, 466, 541, 541, 566, 575, 575], "ζ = 3/4*": [18, 20, 41, 68, 83, 85, 144, 147, 150, 195, 196, 197, 216, 217, 246, 247, 255, 293, 310, 311, 337, 337, 369, 399, 467, 541, 541, 566, 575, 575], "ζ = 3/2": [28, 28, 54, 75, 81, 81, 145, 145, 145, 195, 198, 198, 217, 217, 247, 247, 251, 293, 310, 310, 337, 337, 370, 399, 467, 541, 541, 566, 575, 575]}}, "density_of_states": {"bin_width_cm-1": 40, "percent_of_modes": [1, 7, 11, 11, 7, 12, 8, 7, 12, 4, 0, 3, 0, 7, 9, 1]}, "mean_frequency_cm-1": 278, "mean_frequency_by_element_cm-1": {"Cu": 131, "Al": 258, "P": 411, "S": 262}, "debye_temperature_of_the_mean_frequency_K": 534, "widest_gap_cm-1": 74, "branch_groups": [{"branches": 9, "range_cm-1": [0, 165], "kinetic_energy_percent": {"S": 59, "Cu": 25, "P": 10}}, {"branches": 8, "range_cm-1": [174, 259], "kinetic_energy_percent": {"S": 67, "P": 15, "Al": 14}}, {"branches": 1, "range_cm-1": [293, 298], "kinetic_energy_percent": {"S": 80, "Cu": 15}}, {"branches": 5, "range_cm-1": [310, 370], "kinetic_energy_percent": {"S": 67, "Al": 23}}, {"branches": 1, "range_cm-1": [378, 399], "kinetic_energy_percent": {"S": 80, "P": 11}}, {"branches": 1, "range_cm-1": [445, 467], "kinetic_energy_percent": {"S": 70, "P": 26}}, {"branches": 2, "range_cm-1": [541, 558], "kinetic_energy_percent": {"P": 62, "S": 37}}, {"branches": 1, "range_cm-1": [566, 566], "kinetic_energy_percent": {"P": 83, "S": 17}}, {"branches": 2, "range_cm-1": [575, 602], "kinetic_energy_percent": {"P": 61, "S": 38}}], "zero_point_energy_meV_per_atom": 51.8, "vibrational_free_energy_meV_per_atom": {"50 K": 51, "100 K": 49, "200 K": 36, "298 K": 15, "600 K": -90, "1000 K": -285}, "vibrational_entropy_J_per_K_mol_atoms": {"50 K": 2.2, "100 K": 7.2, "200 K": 17.0, "298 K": 24.8, "600 K": 40.6, "1000 K": 52.9}, "isochoric_heat_capacity_J_per_K_mol_atoms": {"50 K": 4.3, "100 K": 10.5, "200 K": 17.8, "298 K": 20.9, "600 K": 23.8, "1000 K": 24.5}, "isochoric_specific_heat_at_298_K_J_per_g_K": 0.607, "mean_on_site_force_constant_N_per_m": {"Cu": 94, "Al": 121, "P": 374, "S": 166}, "rms_displacement_along_one_axis_at_298_K_Å": {"Cu": 0.142, "Al": 0.11, "P": 0.098, "S": 0.11}, "rms_displacement_along_one_axis_at_0_K_Å": {"Cu": 0.055, "Al": 0.056, "P": 0.046, "S": 0.053}, "rms_displacement_by_axis_at_298_K_Å": {"Cu": {"c": 0.206, "perpendicular to c": 0.096}, "Al": {"c": 0.136, "perpendicular to c": 0.094}, "P": {"c": 0.126, "perpendicular to c": 0.081}, "S": {"c": 0.138, "perpendicular to c": 0.093}}}, "ground_state": {"method": "r²SCAN+rVV10", "program": "dft", "energy_above_hull_meV_per_atom": 3, "magnetic_order": "none"}, "notes_on_the_results": {"notes": ["The zone's boundary is listed only where a wave doubles the cell. The softest mode there has 55% of its kinetic energy on S, 19% on Cu and 18% on P, and moves the atoms mostly perpendicular to c.", "The displacements are rough, since they rest on long waves that slide layers, chains or molecules past one another."]}, "run_times": {"this_property": ["r²SCAN+rVV10 single point (10 atoms, 128 k-points): 18 s on 4 vCPUs (AMD EPYC).", "r²SCAN+rVV10 single point, 92 runs: from 5 s (10 atoms, 128 k-points) to 26 s (20 atoms, 64 k-points) on 16 vCPUs, summing to 21 min.", "r²SCAN DFPT permittivity and Born charges with their ground state (10 atoms, 81 k-points, further k-points of its own for the field's response): 29 s on 4 vCPUs (Intel Xeon 6975P-C).", "phonopy, phonon spectrum and thermal properties from given force constants (10 atoms): 3 s on 4 vCPUs (AMD EPYC).", "phonopy, phonon density of states from given force constants (10 atoms): 3 s on 4 vCPUs (AMD EPYC).", "phonopy, phonon dispersion from given force constants (10 atoms): 1 s on 4 vCPUs (AMD EPYC).", "Together these used 5.7 vCPU-hours."]}}